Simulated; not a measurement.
{"formula": "C4H4CaO6", "space_group": "C2/c", "property": "point defect", "of": {"defect": "H vacancy", "site": ["H", "8f", 0.2298, 0.2237, 0.8866]}, "method": {"name": "HSE06 supercell at one k-point, with the atoms held where r²SCAN+rVV10 left them after a search in PBEsol, and corrected for its size", "program": "VASP 6.6.1, with our DFT code for the band gap and the permittivities, and pydefect 0.10.1 for the correction"}, "notes": ["The remaining notes are on the crystal's structure and ground state.", "The gap in r²SCAN+rVV10 is typically 20 to 30% too narrow, by our tests."], "caution": "Some of these results are doubtful; see the notes after them.", "values": {"host_band_gap_eV": 6.31, "stable_charges": [1, 0, -1], "transition_levels": [{"charges": "+1/0", "above_valence_band_eV": 2.6, "below_conduction_band_eV": 3.71}, {"charges": "0/-1", "above_valence_band_eV": 3.76, "below_conduction_band_eV": 2.55}]}, "structure": {"cell": {"a": 17.462, "b": 7.839, "c": 9.404, "beta": 121.6}, "sites": [["Ca", "8f", 0.1249, 0.2308, 0.2989], ["H", "8f", 0.0745, 0.4044, 0.8511], ["H", "8f", 0.1313, 0.1044, 0.9347], ["H", "8f", 0.1549, 0.4186, 0.6509], ["H", "8f", 0.2298, 0.2237, 0.8866], ["C", "8f", 0.0262, 0.305, 0.5317], ["C", "8f", 0.1146, 0.351, 0.6906], ["C", "8f", 0.1656, 0.1863, 0.7763], ["C", "8f", 0.1886, 0.088, 0.6638], ["O", "8f", 0.0329, 0.2305, 0.419], ["O", "8f", 0.0482, 0.3393, 0.9859], ["O", "8f", 0.1048, 0.4605, 0.7988], ["O", "8f", 0.1152, 0.0805, 0.8193], ["O", "8f", 0.1695, 0.0676, 0.1419], ["O", "8f", 0.2261, 0.1683, 0.5999]], "relaxed_in": "r²SCAN+rVV10", "starting_structure": "a measured one from the Crystallography Open Database"}, "ground_state": {"method": "r²SCAN+rVV10", "program": "our DFT code", "energy_above_hull_meV_per_atom": 133, "magnetic_order": "none"}, "notes_on_the_results": {"notes": ["Charges from +3 to −1 were calculated, in a supercell of 120 atoms whose images lie 9.6 Å apart. There, at one mean-value k-point, away from Γ, VASP relaxed ten defect structures with PBEsol, and then, with r²SCAN+rVV10, the best at each charge that the defect held. A relaxation stops, often at its first step in the second functional, once it is predicted to gain under 4 meV more in the first or 8 meV in the second, and that gain is counted. One that runs out of steps may have up to 50 meV left. The size correction (after Kumagai and Oba) uses a static permittivity of 4.7 to 5.5 by axis. Of three sites it is on the one that is lowest at a charge of +1, by 0.05 and 1.44 eV in PBEsol. Its other charges were started only there, and on another site its levels may differ. Of the four sites that H has, only three were calculated.", "VASP then ran HSE06 on three of the defect's structures and on the perfect cell, with the atoms held. Those are the states that were stable in r²SCAN or might become so, and the hybrid hasn't tested any other charge. The valence-band top is the perfect cell's highest level, moved by r²SCAN's step from its k-point to the true top, and the gap of 6.3 eV is HSE06's by our DFT code.", "As the Fermi level rises through the gap, the defect's charge goes from +1 to 0, then −1. (+1/0) lies 2.60 eV above the valence-band top and 3.71 eV below the conduction-band bottom. (0/−1) lies 3.76 eV above the valence-band top and 2.55 eV below the conduction-band bottom.", "Counting from the valence-band top, the study from r²SCAN+rVV10's energies, in the same gap, has (+1/0) at 2.44 eV; (0/−1) at 3.70 eV.", "At a charge of +1, its nearest C (at first 1.10 Å away) moves about 0.2 Å outwards, and one H and one O have formed a bond of 1.02 Å. At a charge of 0, with one unpaired electron and 56% of the atoms' spin on one C, its nearest C (at first 1.10 Å away) moves about 0.2 Å outwards. At a charge of −1, its nearest C (at first 1.10 Å away) moves about 0.15 Å outwards.", "At a charge of +1, HSE06 leaves a force of 1.1 eV/Å, net of any in the perfect cell, on an atom, so that state might gain up to some tenths of an eV by relaxing.", "HSE06 often makes so wide a gap too narrow, by a few tenths of an eV or, in the widest, by over 2 eV, so levels may lie further from one edge or both than is given, and one just inside the true gap may be missed."], "on_the_method": {"known_error": "This sort of defect wasn't checked systematically, but donors' levels deeper than 0.1 eV were 0.3 eV from measured ones on average, and anion vacancies' 0.5 eV."}}, "run_times": {"this_property": ["Our DFT code, r²SCAN single point, 2 runs (60 atoms): 9 s (24 k-points) and 16 s (72 k-points) on 16 vCPUs (AMD EPYC).", "Our DFT code, r²SCAN single point with band energies, 4 runs (60 atoms): from 12 s (24 k-points, bands at 15 k-points) to 33 s (24 k-points, bands at 64 k-points) on 16 vCPUs, summing to 75 s.", "Our DFT code, HSE06 single point (60 atoms, 16 k-points): 1.9 min on 16 vCPUs (AMD EPYC).", "Our DFT code, r²SCAN DFPT Γ-point phonons, permittivity and Born charges with their ground state (60 atoms, 24 k-points, further k-points of its own for the field's response): 5.1 min on 16 vCPUs (Intel Xeon).", "pydefect, finite-size charge corrections, 11 runs: 2 to 4 s each on 4 vCPUs (AMD EPYC), summing to 31 s.", "Its runs, timed or not, include those on the perfect crystal, and the semilocal search for the defect's structures."]}}